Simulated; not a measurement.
{"formula": "Ca2CoPtO6", "space_group": "P-1", "property": "band gap", "method": {"name": "HSE06, without phonons or spin–orbit coupling", "program": "dft", "known_error": "In our tests on 44 magnetic insulators of 3d metals, HSE06 missed the measured gap, mostly an edge of absorption, by 0.7 eV on average, and was usually too wide."}, "notes": ["Whether the gap is direct is judged in the zone of the magnetic cell, which is twice as large as the crystal's primitive cell and folds its bands.", "HSE06 with spin–orbit coupling isn't set up here for magnets.", "Spin–orbit coupling, which is left out, may change this gap.", "The remaining notes are on the crystal's structure and ground state.", "A non-collinear magnetic order, of which none was calculated, may be lower.", "r²SCAN+U can choose the wrong magnetic order, or give one to a crystal that really has none."], "caution": "Some of these results are doubtful; see the notes after them.", "values": {"band_gap_eV": 0.67, "gap_type": "indirect, but nearly direct", "least_direct_gap_eV": 0.69, "band_gap_with_spin_orbit_eV": null, "sizes_of_the_largest_moments_within_atomic_spheres_μB": {"Co": 3.01, "Pt": 0.35, "O": 0.23}}, "structure": {"cell": {"a": 5.363, "b": 5.409, "c": 5.439, "alpha": 119.42, "beta": 90.99, "gamma": 118.69}, "sites": [["Ca", "2i", 0.2664, 0.522, 0.7671], ["Co", "1a", 0, 0, 0], ["Pt", "1f", 0.5, 0, 0.5], ["O", "2i", 0.1541, 0.894, 0.6486], ["O", "2i", 0.3014, 0.0071, 0.1951], ["O", "2i", 0.3048, 0.5049, 0.1904]], "relaxed_in": "r²SCAN+U (U = 2.3 eV on Co)", "starting_structure": "a calculated one from the Alexandria database"}, "ground_state": {"method": "r²SCAN+U", "program": "dft", "energy_above_hull_meV_per_atom": 98, "band_gap_eV": 0.0, "band_gap_with_spin_orbit_eV": 0.0, "magnetic_order": "antiferromagnetic", "kind_of_order_is_decided_in_this_method": false}, "notes_on_the_results": {"notes": ["HSE06 can hold up moments and open a false gap in a compound of a 4d or 5d metal that is really a metal, as many ruthenates and molybdates are.", "The structure was relaxed as a metal's, since r²SCAN+U leaves it no gap.", "The remaining notes are on the crystal's structure and ground state.", "The magnetic order is undecided, since the lowest states are too close to rank with confidence.", "In its magnetic order, a distortion shifts atoms by up to 0.02 Å, which is averaged out in the structure that is given.", "The crystal comes out as a metal with its U, which suits insulators: a U favours moments, and an order of charges or orbitals that would open a gap can be missed."]}, "run_times": {"this_property": ["HSE06 single point with band energies, 3 runs (20 atoms, 75 k-points, spin-polarised): from 4.3 min (bands at 12 k-points) to 4.5 min (bands at 7 k-points) on 16 vCPUs (AMD EPYC), summing to 13 min.", "PBEsol+U single point, 2 runs (20 atoms, 12 k-points, spin-polarised): 12 to 21 s each on 4 vCPUs (AMD EPYC).", "PBEsol+U search for the lowest filling of the orbitals (20 atoms, 12 k-points, spin-polarised, light settings): 2.0 min on 4 vCPUs (AMD EPYC).", "Together these used 3.7 vCPU-hours."]}}